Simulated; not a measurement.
{"formula": "SrBi2Ta2O9", "space_group": "Cmc2_1", "property": "vacancy", "of": {"defect": "O vacancy", "charge": 0}, "method": {"name": "r²SCAN+rVV10 supercell, relaxed in a fixed cell", "program": "dft", "known_error": "In 25 pure metals the vacancy's energy was 0.3 eV from the measured one on average and up to 1.1 eV off, and O's in twelve oxides 0.8 eV and up to 1.9; no alloy or metallic compound was checked, and of magnetic compounds only two oxides, whose O vacancies were 0.3 and 0.9 eV too high."}, "notes": ["Only the neutral defect was calculated, though in a crystal with a gap a charged one may cost less.", "An element's sites are numbered in the order in which the structure lists them.", "The values leave out spin–orbit coupling.", "The remaining notes are on the crystal's structure and ground state.", "A crystal with this formula and space group has been made, but this one began from another, predicted structure, and needn't have the same arrangement of atoms.", "Without spin–orbit coupling, a wide gap in r²SCAN+rVV10 of an oxide of Bi is typically within about 10% of the measured edge of absorption.", "With spin–orbit coupling a gap in r²SCAN+rVV10 is usually too narrow, so it needn't be nearer the real one than the gap without."], "caution": "The crystal's structure or ground state is in some doubt; see the notes after the results.", "structure": {"cell": {"a": 30, "b": 5.529, "c": 5.512}, "sites": [["Sr", "4a", 0, 0.2452, 0], ["Bi", "8b", 0.1978, 0.2712, 0.564], ["Ta", "8b", 0.0691, 0.2536, 0.5001], ["O", "4a", 0, 0.2089, 0.5018], ["O", "8b", 0.0556, 0.5009, 0.7503], ["O", "8b", 0.0685, -0.0011, 0.2522], ["O", "8b", 0.131, 0.324, 0.5017], ["O", "8b", 0.2154, 0.39, 0.2151]], "relaxed_in": "r²SCAN+rVV10", "starting_structure": "a calculated one from the Materials Project"}, "values": {"formation_energy_with_its_atom_put_in_its_element_eV": null, "element_as": null, "change_of_net_moment_muB": null}, "ground_state": {"method": "r²SCAN+rVV10", "program": "dft", "energy_above_hull_meV_per_atom": 120, "magnetic_order": "none"}, "notes_on_the_results": {"notes": ["Its energy isn't settled. Of the 88 atoms over 5.1 Å away, it moves 17 by more than the 0.5 Å that is allowed. The largest such move is O's 2.67 Å, so the supercell may be too small for it, or the crystal unstable. The crystal itself has a lower form, into which the defect lets it relax. With the atom put back, the supercell of 112 atoms relaxes to 8 meV per atom under the crystal, or 0.91 eV in all. There O has moved furthest, by 2.88 Å, and to within 0.1 Å the space group is P1. In a supercell of 112 atoms that repeats every 11.1 Å, the calculation gave 2.65 eV for the vacancy on O5, against O₂ molecules. The vacancy is set against the supercell relaxed without it, which lies 0.91 eV under the undistorted crystal. A lone vacancy's energy in this crystal may be very different, so nothing here counts as a value. A learned potential (PET-OMat) gave DFT its first guess.", "The remaining notes are on the crystal's structure and ground state.", "The crystal's relaxation moved far from the starting structure.", "The crystal lies 120 meV per atom above another structure of this formula, a measured one (COD 1525918) in space group Cmc2_1 too but with its atoms arranged differently."]}, "run_times": {"this_property": ["The learned potential PET-OMat, relaxations of a supercell with a vacancy (111 atoms, 5 defect positions): 8.3 min on 16 vCPUs (AMD EPYC).", "r²SCAN+rVV10 relaxation in a fixed cell, 7 runs (3 k-points): from 75 s (111 atoms, 9 steps) to 8.0 min (111 atoms, 43 steps) on 16 vCPUs (Intel Xeon), summing to 22 min.", "r²SCAN+rVV10 single point, 18 runs: from 30 s (111 atoms, 3 k-points, spin-polarised) to 4.6 min (112 atoms, 12 k-points) on 16 vCPUs, summing to 26 min.", "r²SCAN+rVV10 single point (28 atoms, 12 k-points): 16 s on 4 vCPUs (Intel Xeon).", "Together these used 15 vCPU-hours.", "Its runs, timed or not, include those on the perfect crystal, but not any shared ones behind its element's energy."]}}